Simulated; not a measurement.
{"formula": "Rb3NaIr2O8", "space_group": "C2/m", "property": "effective masses", "method": {"name": "r²SCAN without spin–orbit coupling or phonons, as the bare bands' conductivity masses, averaged over each edge's carriers at 300 K", "program": "The DFT code and BoltzTraP2 26.3.1"}, "notes": ["A carrier's mass is the harmonic mean over directions.", "The distance to the next band is the least at one k-point, among the states within 0.1 eV of the edge.", "Spin–orbit coupling on its heavy atoms can change the masses markedly.", "The moments are held in their order, which a real crystal may have lost at 300 K. Another order, even of nearly the same energy, can halve or double a heavy mass.", "Values are capped at 50 mₑ. A heavier mass is only rough, and the interpolation's noise can make it far too light.", "Coordinates of k are in the reciprocal axes of the conventional cell.", "The remaining notes are on the crystal's structure and ground state.", "The magnetic orders were compared without spin–orbit coupling, which is strong on Ir, and can change which is lowest.", "r²SCAN can choose the wrong magnetic order, or give one to a crystal that really has none."], "caution": "Some of these results are doubtful; see the notes after them.", "values": {"electron_mass_mₑ": 7.9, "electron_masses_by_direction_mₑ": {"along b": 2.9, "along a": 28, "normal to the ab plane": "over 50"}, "electron_density_of_states_mass_mₑ": 13, "effective_density_of_conduction_states_at_300_K_per_cm3": 1.1e+21, "conduction_bottom_at": "near k = (0.01, 0.44, −0.5)", "distance_to_the_next_conduction_band_of_its_spin_eV": 0.3, "hole_mass_mₑ": 11, "hole_masses_by_direction_mₑ": {"along b": 5.6, "at 22° from the normal to the ab plane": 18, "at 14° from [10−1]": 28}, "hole_density_of_states_mass_mₑ": 14, "effective_density_of_valence_states_at_300_K_per_cm3": 1.3e+21, "valence_top_at": "near k = (0, 0.56, 0)", "distance_to_the_next_valence_band_of_its_spin_eV": 0.03}, "structure": {"cell": {"a": 10.408, "b": 6.114, "c": 8.018, "beta": 93.62}, "sites": [["Rb", "2a", 0, 0, 0], ["Rb", "4i", 0.3395, 0, 0.6554], ["Na", "2c", 0, 0, 0.5], ["Ir", "4i", 0.3328, 0, 0.2164], ["O", "4i", 0.187, 0, 0.333], ["O", "4i", 0.3506, 0, 0.9995], ["O", "8j", 0.1057, 0.2417, 0.7025]], "relaxed_in": "r²SCAN", "starting_structure": "a calculated one, made by putting other elements into a structure from the Materials Project or the Crystallography Open Database and relaxing it with the learned potential PET-OMat"}, "ground_state": {"method": "r²SCAN", "program": "dft", "energy_above_hull_meV_per_atom": 115, "magnetic_order": "antiferromagnetic"}, "notes_on_the_results": {"notes": ["Electrons, whose edge lies at a point near k = (0.01, 0.44, −0.5): 2.94 mₑ along b, 27.8 along a and 260 normal to the ab plane, with a harmonic mean of 7.91. Their density-of-states mass, with all bands and valleys, is 12.7 mₑ. At the edge's own wavevector, the next band of its spin lies 0.51 eV higher. Among the states within 0.1 eV of the edge, that vertical distance falls to about 0.30 eV.", "The gap of these bands, 0.72 eV, is well under HSE06's, 1.88, so their edges may be other states than the real ones, or have other shapes.", "The remaining notes are on the crystal's structure and ground state.", "The crystal's relaxation began in space group P-3m1 with 14 atoms in the primitive cell, and didn't keep that symmetry.", "Without a U, the gap in r²SCAN of a compound with moments on an open d shell can be several times too narrow."], "on_the_method": {"known_error": "We have no test on magnets or on bands as narrow as its electrons' and holes', whose masses depend strongly on the functional, and whose real carriers often hop as small polarons."}}, "run_times": {"this_property": ["r²SCAN single point with band energies, 5 runs (14 atoms, 144 k-points, spin-polarised): from 34 s (bands at 2 k-points) to 2.5 min (bands at 320 k-points) on 16 vCPUs (Intel Xeon), summing to 6.8 min.", "BoltzTraP2, band interpolation and Boltzmann transport (14 atoms, 10 bands, 281 irreducible k-points): 6 s on 4 vCPUs (Intel Xeon).", "Together these used 1.8 vCPU-hours."]}}